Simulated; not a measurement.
{"formula": "MgGaCrO4", "space_group": "P4_122", "property": "altermagnetism and spin splitting", "method": {"name": "r²SCAN+U (U = 1 eV on Cr)", "program": "dft", "known_error": "Its classing of a given order agreed with a second analysis for all 137 antiferromagnets in our tests, so it is as sure as the calculated order and structure."}, "notes": ["The remaining notes are on the crystal's structure and ground state.", "In our tests on oxides, the gap in r²SCAN with a U missed measured ones by 0.5 eV on average, and was about as often too wide as too narrow.", "r²SCAN+U can choose the wrong magnetic order, or give one to a crystal that really has none."], "values": {"is_altermagnet": false, "largest_spin_moment_within_a_sphere_μB": 2.42, "best_other_order_less_best_altermagnet_meV_per_magnetic_atom": -1.3}, "structure": {"cell": {"a": 5.855, "c": 8.26}, "sites": [["Mg", "4a", 0, 0.2472, 0], ["Ga", "4c", 0.2501, 0.2501, 0.375], ["Cr", "4b", 0.5, 0.2489, 0], ["O", "8d", 0.0127, 0.2578, 0.7511], ["O", "8d", 0.2566, 0.4898, 0.9912]], "relaxed_in": "r²SCAN+U (U = 1 eV on Cr)", "starting_structure": "a calculated one from the Open Quantum Materials Database"}, "ground_state": {"method": "r²SCAN+U", "program": "dft", "energy_above_hull_meV_per_atom": 0, "magnetic_order": "antiferromagnetic"}, "notes_on_the_results": {"notes": ["In the calculated order, spins are opposed in all of the Cr–Cr pairs at 2.93 Å. The real crystal's pattern can be another.", "It isn't an altermagnet, since a translation takes one spin's atoms to the other's, which makes the two spins' bands the same at every k-point. Of the orders that were searched, the best altermagnet lies 1.3 meV per Cr higher. That compares the best order of each sort on the structure and k-points of the search's rougher runs, and so leaves out what each gains by relaxing."]}}